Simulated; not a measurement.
{"formula": "LaGe3", "space_group": "P6_3/mmc", "property": "orbital make-up of the electronic states", "method": {"name": "r²SCAN, with Löwdin's projections of the states", "program": "our DFT code", "known_error": "In our tests on 61 crystals, our DFT code and VASP agreed within 0.05 eV on a centre and 1 point on a share nine times in ten, but another choice of orbitals often changes a share by 10 to 60% of itself, and typically moves a centre by 0.1 eV, or by 0.3 for an early metal's d and 0.7 for a metal's p."}, "notes": ["Our DFT code projects the states on free atoms' orbitals, made orthogonal by Löwdin's method, and our own script averages over energy, so counts and shares are approximate.", "A shell's centre is the mean energy of the middle 80% of its filled states, over all its element's atoms, and its marks are the means around their 10% and 90% points. Its count includes its share of the bonds, so a formally empty shell has one too.", "Energies are from the Fermi level, and states are counted down to −12 eV, or −17 for La 5d, Ge 4s and Ge 4p. A shell may have gaps between its marks, so its centre is a mean and needn't be a level. Weight in a distant band can pull a mark far out, and the centre too.", "Densities of states are of both spins, and are converged to about 5%, except beside narrow peaks and in dips. Those at the Fermi level are averaged over about 0.1 eV, so beside a steep edge they take in its tail.", "The rest of the states lies in shells that aren't named, such as most elements' outer s, or in no orbital, as between the atoms. Most metals' empty p shells aren't projected on, so their neighbours' counts and shares take in part of that weight.", "The d shell of La is wide enough to take in part of the neighbours' states, so its weight in the filled states and at the Fermi level can be too high.", "The f shell of La is empty in the free atom, so its count is mixed in from other states, and its weight in the filled states and at the Fermi level depends much on the projection."], "caution": "The crystal's structure or ground state is in some doubt; see the notes after the results.", "structure": {"cell": {"a": 6.427, "c": 4.924}, "sites": [["La", "2c", "1/3", "2/3", 0.25], ["Ge", "6h", 0.8614, 0.7228, 0.25]], "relaxed_in": "r²SCAN", "starting_structure": "a calculated one from the Alexandria database"}, "values": {"filled_shells": {"La 5d": {"electrons_per_atom": 2.2, "centre_eV": -3.25, "lower_mark_eV": -8.4, "upper_mark_eV": -0.5}, "La 4f": {"electrons_per_atom": 0.3, "centre_eV": -1.37, "lower_mark_eV": -4.9, "upper_mark_eV": -0.2}, "Ge 4s": {"electrons_per_atom": 1.5, "centre_eV": -8.18, "lower_mark_eV": -11.8, "upper_mark_eV": -3.4}, "Ge 4p": {"electrons_per_atom": 2.5, "centre_eV": -3.44, "lower_mark_eV": -9.0, "upper_mark_eV": -0.8}}, "states_at_the_fermi_level_per_eV_per_atom": 0.4, "mean_states_per_eV_per_atom_in_ranges_from_the_fermi_level": {"−1.5 to 0 eV": 0.37, "−0.3 to 0 eV": 0.4, "0 to 0.3 eV": 0.37, "0 to 1.5 eV": 0.53}, "shares_at_the_fermi_level_percent": {"Ge 4p": 50, "La 5d": 27, "La 4f": 10, "Ge 4s": 9, "the rest": 3}, "states_at_the_fermi_level_per_eV_per_atom_of_its_element": {"La 5d": 0.44, "La 4f": 0.16, "Ge 4s": 0.047, "Ge 4p": 0.27}}, "ground_state": {"method": "r²SCAN", "program": "our DFT code", "energy_above_hull_meV_per_atom": 88, "magnetic_order": "none"}, "notes_on_the_results": {"notes": ["Within 1.5 eV of the Fermi level the density of states, per eV and atom and averaged over about 0.1 eV, is highest (0.80) at the upper end of that range. Within 1.5 eV of the Fermi level it is lowest (0.22) at −1.30 eV.", "The remaining notes are on the crystal's structure and ground state.", "Another structure of this formula, one built by analogy in space group Cmcm, lies 9 meV per atom below the crystal."]}, "run_times": {"this_property": ["Our DFT code, r²SCAN single point with density of states (8 atoms, 7×7×7 k-mesh, 1,872-point k-mesh for the density of states): 31 s on 4 vCPUs (AMD EPYC)."]}}